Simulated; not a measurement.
{"formula": "Sr3Ni2As3", "space_group": "Cmcm", "property": "plasma frequency and Fermi velocity", "method": {"name": "r²SCAN", "program": "The DFT code and BoltzTraP2 26.3.1", "known_error": "In our tests on 28 metals, its plasma frequencies missed the measured ones by 13% in the median and were mostly too high, most of all in the magnets Fe and FeSn, at 1.7 and 2.6 times the measured."}, "notes": ["BoltzTraP2 interpolated the bands from 283 irreducible k-points. The sums over the Fermi surface are at 300 K, without spin–orbit coupling. The plasma frequency is Drude's, unscreened. All electrons are taken to have one mean free path λ, which isn't calculated. Correlations that make electrons heavier are left out."], "caution": "Some of these results are doubtful; see the notes after them.", "values": {"plasma_frequency_eV": 1.79, "rms_fermi_velocity_1e5_m_per_s": 2.9, "resistivity_times_mean_free_path_1e-16_ohm_m2": 51.5, "lowest_plasma_frequency_eV": 0.7, "highest_plasma_frequency_eV": 2.9, "resistivity_times_mean_free_path_along_best_axis_1e-16_ohm_m2": 22.2, "resistivity_times_mean_free_path_along_worst_axis_1e-16_ohm_m2": 159}, "structure": {"cell": {"a": 4.16, "b": 11.265, "c": 15.718}, "sites": [["Sr", "4c", 0, 0.0494, 0.25], ["Sr", "8f", 0, 0.3524, 0.0919], ["Ni", "8f", 0, 0.3647, 0.6224], ["As", "4c", 0, 0.7557, 0.25], ["As", "8f", 0, 0.0816, 0.0593]], "relaxed_in": "r²SCAN", "starting_structure": "a calculated one from the Alexandria database"}, "ground_state": {"method": "r²SCAN", "program": "dft", "energy_above_hull_meV_per_atom": 92, "magnetic_order": "none"}, "notes_on_the_results": {"notes": ["The plasma frequency is 2.90 eV along a, 0.85 along c and 0.70 along b, with a root mean square of 1.79. On their own k-mesh, these sums have 0.33 states per eV and atom at the Fermi level.", "The resistivity times λ is 22.2 × 10⁻¹⁶ Ω m² along a, 144 along c and 159 along b, with a harmonic mean of 51.5.", "Its free electrons move almost only along one direction. Such a metal often opens a gap by a Peierls distortion, which needs a larger cell or less symmetry than the relaxation allows."]}, "run_times": {"this_property": ["r²SCAN single point with band energies, 5 runs (16 atoms, 180 k-points): from 17 s (bands at 50 k-points) to 78 s (bands at 320 k-points) on 16 vCPUs (Intel Xeon), summing to 4.5 min.", "BoltzTraP2, band interpolation and Boltzmann transport, 3 runs (16 atoms, 6 bands): from 2 s (50 irreducible k-points) to 4 s (283 irreducible k-points) on 4 vCPUs (AMD EPYC), summing to 9 s.", "Together these used 72 vCPU-minutes."]}}